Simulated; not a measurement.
{"formula": "MnRhAs6", "space_group": "C2/m", "property": "relaxed structure and formation energy", "method": {"name": "r²SCAN", "program": "dft", "known_error": "On magnetic metals in our tests, it missed measured formation enthalpies by 0.08 eV per atom and volumes by 2% on average. Its competing phases and elements may have used any of our builds. Put on one zero, their energies agreed within 0.13 meV per atom in nine of ten, but about one magnetic run in fifty ended in another state."}, "notes": ["A learned potential took the relaxation's first steps, and DFT finished it. No distortion of lower symmetry was looked for, except any that an order of spins or orbitals brings, so the crystal may be unstable against one.", "The hull is built from a list of measured and predicted phases of these elements, in the same method. Most of those were relaxed by a learned potential and then loosely by DFT, which in a few left the potential's cell as it was.", "In our tests the cohesive energies of 22 transition metals missed by 0.4 eV per atom on average, and a compound carries its elements' errors in proportion.", "The states at the Fermi level are averaged over about 0.1 eV.", "A label such as As1 counts that element's sites, in the structure's order.", "Our list of phases has no other structure of this formula, so none was compared.", "r²SCAN can give a metal moments that are too large, or that the real one lacks, and can choose the wrong order."], "structure": {"cell": {"a": 12.112, "b": 8.53, "c": 8.537, "beta": 135.14}, "sites": [["Mn", "4e", 0.25, 0.25, 0], ["Rh", "4f", 0.25, 0.25, 0.5], ["As", "4i", 0.1441, 0, 0.2976], ["As", "4i", 0.1459, 0, 0.9978], ["As", "8j", 0.0013, 0.3488, 0.3559], ["As", "8j", 0.1512, 0.3547, 0.1517]], "relaxed_in": "r²SCAN", "before_relaxation": {"source": "a guess, made by putting other elements into another crystal's structure, and relaxing or resizing it with learned potentials", "space_group": "C2/m", "cell": {"a": 12.061, "b": 8.513, "c": 8.537, "beta": 134.94}, "sites": [["Mn", "4e", 0.25, 0.25, 0], ["Rh", "4f", 0.25, 0.25, 0.5], ["As", "4i", 0.1451, 0, 0.2976], ["As", "4i", 0.1454, 0, 0.9958], ["As", "8j", 0.0004, 0.3484, 0.3548], ["As", "8j", 0.1516, 0.3543, 0.1522]]}}, "values": {"formation_energy_eV_per_atom": -0.316, "energy_above_hull_meV_per_atom": 42, "cohesive_energy_eV_per_atom": 3.55, "band_gap_eV": 0.0, "states_at_fermi_level_per_eV_per_atom": 0.3, "unenhanced_sommerfeld_coefficient_mJ_per_K2_per_mol_of_atoms": 0.71, "density_g_per_cm3": 6.48, "volume_Å3_per_atom": 19.44, "magnetic_order": "antiferromagnetic", "kind_of_order_is_decided_in_this_method": true, "net_moment_μB_per_formula_unit": 0.0, "dimensions_of_bonding": 3, "is_polar": false, "nearest_neighbours_Å": {"Rh–As": 2.46, "Mn–As": 2.47}, "neighbours": {"Mn": "6 As at 2.47 Å [MnAs₆ octahedron, angles 83 to 97°]", "Rh": "6 As at 2.46 Å [RhAs₆ octahedron, angles 84 to 96°]", "As1": "2 Rh at 2.46 Å and 2 As at 2.48 and 2.58 Å", "As2": "2 Mn at 2.47 Å and 2 As at 2.48 and 2.58 Å", "As3": "1 Rh at 2.46 Å, 1 Mn at 2.47 Å and 2 As at 2.48 and 2.58 Å", "As4": "1 Rh at 2.46 Å, 1 Mn at 2.47 Å and 2 As at 2.48 and 2.58 Å"}, "lowest_mixture_of_other_formulas": [{"formula": "RhAs3", "space_group": "Im-3", "share_of_atoms": 0.5, "formation_energy_eV_per_atom": -0.493, "structure_is_from": "the Materials Project"}, {"formula": "MnAs", "space_group": "P6_3/mmc", "share_of_atoms": 0.25, "formation_energy_eV_per_atom": -0.446, "structure_is_from": "the Materials Project"}, {"formula": "As", "share_of_atoms": 0.25}], "energy_above_that_mixture_meV_per_atom": 42}, "notes_on_the_results": {"notes": ["Through its 6 As, Mn shares corners with 2 Mn (Mn–As–Mn 119°) and 4 Rh. Through its 6 As, Rh shares corners with 4 Mn and 2 Rh (Rh–As–Rh 120°).", "The formation energy is relative to antiferromagnetic δ-Mn (lower in r²SCAN than its usual form), fcc Rh and black As (not its usual form).", "The relaxed crystal is itself among the listed phases, one built by analogy with a form of FeRhAs₆."]}, "run_times": {"relaxation_and_ground_state": ["The learned potential PET-OMat, first guess at the structure, which DFT may not use (16 atoms): 9 s on 4 vCPUs (AMD EPYC).", "r²SCAN single point (16 atoms, 3×3×3 k-mesh, spin-polarised): 27 s on 4 vCPUs (AMD EPYC).", "r²SCAN single point, 20 runs: from 12 s (16 atoms, 180 k-points, light settings) to 57 s (16 atoms, 256 k-points, spin-polarised) on 16 vCPUs (AMD EPYC), summing to 10 min.", "r²SCAN relaxation, 2 runs (16 atoms, spin-polarised, 5 steps): 33 s (5×5×5 k-mesh) and 53 s (108 k-points) on 16 vCPUs (AMD EPYC).", "r²SCAN single point with band energies (16 atoms, 256 k-points, bands at 428 k-points, spin-polarised): 1.9 min on 16 vCPUs (AMD EPYC).", "Together these used 3.7 vCPU-hours."]}}